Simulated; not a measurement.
{"formula": "Pb3Mn5V2O16", "space_group": "P-3m1", "property": "effective masses", "method": {"name": "r²SCAN+U without spin–orbit coupling or phonons, as the bare bands' conductivity masses, averaged over each edge's carriers at 300 K", "program": "The DFT code and BoltzTraP2 26.3.1"}, "notes": ["A carrier's mass is the harmonic mean over directions.", "The distance to the next band is the least at one k-point, among the states within 0.1 eV of the edge.", "A density-of-states mass is that of one band with both spins which would hold as many carriers.", "Spin–orbit coupling on its heavy atoms can change the masses markedly.", "The moments are held in their order, which a real crystal may have lost at 300 K. Another order, even of nearly the same energy, can halve or double a heavy mass.", "Values are capped at 50 mₑ. A heavier mass is only rough, and the interpolation's noise can make it far too light.", "These masses can depend strongly on the U, and with the same U two codes differed by a quarter in one of our tests. Real carriers in such a crystal may hop as small polarons, which are left out.", "The remaining notes are on the crystal's structure and ground state.", "In our tests on oxides of divalent Mn or Ni, the gap in r²SCAN with a U was mostly too narrow, by up to 1.8 eV.", "r²SCAN+U can choose the wrong magnetic order, or give one to a crystal that really has none."], "caution": "Some of these results are doubtful; see the notes after them.", "values": {"electron_mass_mₑ": 1.4, "electron_masses_by_direction_mₑ": {"in the ab plane": 0.97, "along c": 9.1}, "electron_density_of_states_mass_mₑ": 2.1, "effective_density_of_conduction_states_at_300_K_per_cm3": 7.5e+19, "conduction_bottom_at": "M", "distance_to_the_next_conduction_band_of_its_spin_eV": 0.15, "distance_to_the_conduction_bottom_of_the_other_spin_eV": 0.65, "hole_mass_mₑ": 8.9, "hole_masses_by_direction_mₑ": {"in the ab plane": 6.2, "along c": "over 50"}, "hole_density_of_states_mass_mₑ": 7.0, "effective_density_of_valence_states_at_300_K_per_cm3": 4.7e+20, "valence_top_at": "A", "distance_to_the_next_valence_band_of_its_spin_eV": 0.0, "distance_to_the_valence_top_of_the_other_spin_eV": 1.4}, "structure": {"cell": {"a": 5.732, "c": 11.391}, "sites": [["Pb", "1a", 0, 0, 0], ["Pb", "2d", "1/3", "2/3", 0.2354], ["Mn", "2c", 0, 0, 0.3091], ["Mn", "3f", 0.5, 0, 0.5], ["V", "2d", "1/3", "2/3", 0.8628], ["O", "2d", "1/3", "2/3", 0.0088], ["O", "2d", "1/3", "2/3", 0.5844], ["O", "6i", 0.1664, 0.8336, 0.8168], ["O", "6i", 0.1773, 0.8227, 0.4071]], "relaxed_in": "r²SCAN+U (U = 1.7 eV on Mn and 1 eV on V)", "starting_structure": "a measured one from the Crystallography Open Database"}, "ground_state": {"method": "r²SCAN+U", "program": "dft", "energy_above_hull_meV_per_atom": 0, "magnetic_order": "ferromagnetic", "kind_of_order_is_decided_in_this_method": false}, "notes_on_the_results": {"notes": ["Holes, whose edge lies at A: 6.15 mₑ in the ab plane and 83 along c, with a harmonic mean of 8.90. Their density-of-states mass, that of one band with both spins which would hold as many carriers as all their valleys do, is 7.04 mₑ. Two bands of one spin meet at the edge. The other spin's edge lies about 1.40 eV lower.", "The gap of these bands, 0.85 eV, is well under HSE06's, 1.63, but HSE06 can overstate the gaps of such compounds, so either may be the nearer.", "The remaining notes are on the crystal's structure and ground state.", "The magnetic order is undecided, since the lowest states are too close to rank with confidence."], "on_the_method": {"known_error": "We have no test on magnets or on bands as narrow as its holes', whose masses depend strongly on the functional and the U, and whose real carriers often hop as small polarons."}}, "run_times": {"this_property": ["r²SCAN+U single point with band energies, 5 runs (26 atoms, 196 k-points, spin-polarised): from 24 s (bands at 28 k-points) to 87 s (bands at 320 k-points) on 16 vCPUs (AMD EPYC), summing to 5.1 min.", "BoltzTraP2, band interpolation and Boltzmann transport (26 atoms, 7 bands, 307 irreducible k-points): 6 s on 4 vCPUs (Intel Xeon).", "Together these used 82 vCPU-minutes."]}}